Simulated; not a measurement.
{"formula": "CsCdF3", "space_group": "Pm-3m", "property": "Seebeck coefficient against doping and temperature", "of": {"carriers": "electrons"}, "method": {"name": "Boltzmann equation at a constant relaxation time, on r²SCAN's bands with spin–orbit coupling", "program": "The DFT code and BoltzTraP2 26.3.1", "known_error": "In our only tests with gaps over 1 eV in r²SCAN, on three oxides and TiCoSb, whose gaps reach 2.2 eV, it fell short of all 14 measured coefficients, typically by a third."}, "notes": ["BoltzTraP2 interpolated the bands from 153 k-points that symmetry leaves distinct, and misses further points near the edges by about 1 meV.", "Each mass is that of one parabolic band with as many electrons and the same conductivity or Seebeck coefficient.", "While one sign of carrier conducts, the coefficient depends on how the relaxation time changes with energy, and not on its length. The second set of values has scattering in proportion to the density of states, which in doped crystals missed measurements by more, nearly always falling short, and sometimes had the wrong sign.", "The highest power factor is sought among the dopings of 10¹⁷ to 10²¹ per cm³ that give the coefficient the carriers' own sign, and leave the Fermi level within 0.5 eV of the gap.", "Doping only moves the Fermi level in the static crystal's bands, which is crude at 10²¹ per cm³. Phonon drag and polarons are left out, and whether the crystal can be so doped or so heated isn't calculated.", "The remaining notes are on the crystal's structure and ground state.", "The gap of a halide in r²SCAN is typically 25 to 35% too narrow, by our tests."], "caution": "Some of these results are doubtful; see the notes after them.", "structure": {"cell": {"a": 4.476}, "sites": [["Cs", "1a", 0, 0, 0], ["Cd", "1b", 0.5, 0.5, 0.5], ["F", "3c", 0, 0.5, 0.5]], "relaxed_in": "r²SCAN", "starting_structure": "a calculated one from the Materials Project"}, "values": {"net_doping_per_cm3": [1e+18, 1e+19, 1e+20, 1e+21], "seebeck_coefficient_microvolt_per_K": {"300 K": [-384, -195, -59, null], "600 K": [-474, -279, -110, null], "900 K": [-527, -330, -149, null]}, "seebeck_coefficient_with_scattering_by_density_of_states_microvolt_per_K": {"300 K": [-335, -154, -38, null], "600 K": [-426, -233, -76, null], "900 K": [-478, -283, -110, null]}, "conductivity_over_relaxation_time_1e18_per_ohm_m_s": {"300 K": [0.065, 0.65, 6.3, null], "600 K": [0.064, 0.64, 6.2, null], "900 K": [0.063, 0.63, 6.1, null]}, "fermi_level_above_the_conduction_band_bottom_eV": {"300 K": [-0.05, 0.02, 0.18, null], "600 K": [-0.15, -0.03, 0.17, null], "900 K": [-0.28, -0.1, 0.14, null]}, "conductivity_mass_in_electron_masses": {"300 K": [0.43, 0.43, 0.45, null], "600 K": [0.44, 0.44, 0.45, null], "900 K": [0.45, 0.45, 0.46, null]}, "seebeck_mass_in_electron_masses": {"300 K": [0.43, 0.43, 0.43, null], "600 K": [0.43, 0.43, 0.43, null], "900 K": [0.43, 0.43, 0.44, null]}, "highest_power_factor_over_relaxation_time_1e10_W_per_m_K2_s": {"300 K": 2.7, "600 K": 7.6, "900 K": 14}, "doping_at_that_power_factor_per_cm3": {"300 K": 3e+19, "600 K": 7e+19, "900 K": 1e+20}, "seebeck_coefficient_at_that_power_factor_microvolt_per_K": {"300 K": -130, "600 K": -131, "900 K": -134}, "gap_of_these_bands_eV": 4.14}, "ground_state": {"method": "r²SCAN", "program": "dft", "energy_above_hull_meV_per_atom": 0, "magnetic_order": "none"}, "notes_on_the_results": {"notes": ["The bands have a gap of 4.14 eV, against a gap of 4.15 eV without spin–orbit coupling.", "Within 0.3 eV of their bottom, the conduction bands have minima at Γ (one valley).", "A null Seebeck coefficient at one doping is where the Fermi level would lie over 0.5 eV beyond the gap, which wasn't calculated."]}, "run_times": {"this_property": ["r²SCAN+SOC single point with band energies, 2 runs (5 atoms, 5×5×5 k-mesh): 9 s (bands at 28 k-points) and 14 s (bands at 77 k-points) on 4 vCPUs (AMD EPYC).", "r²SCAN+SOC single point with band energies (5 atoms, 5×5×5 k-mesh, bands at 88 k-points): 7 s on 16 vCPUs (AMD EPYC).", "BoltzTraP2, band interpolation and Boltzmann transport (5 atoms, 7 bands, 153 irreducible k-points): 7 s on 4 vCPUs (AMD EPYC).", "BoltzTraP2, band interpolation and search for valleys (5 atoms, 7 bands, 153 irreducible k-points): 4 s on 4 vCPUs (AMD EPYC).", "Together these used 4.1 vCPU-minutes."]}}